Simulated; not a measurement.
{"subject": "Segregation of Si in place of Mo to the coincidence interface of tetragonal MoSi2(110) with TiN(001)", "series": ["Guests in place of Mo at the coincidence interface of tetragonal MoSi2(110) with TiN(001), in which the guest changes", "Si in place of Mo at the interfaces of MoSi2 (C11b), in which the other material or the faces that meet changes"], "method": "Plane-wave PAW r²SCAN, at a cutoff of 510 eV, with no spin–orbit coupling, zero-point energy or entropy. The periodic cell has 204 sites and one guest for every 1.06 nm² of the interface, 9.0 Å from its images. Its size is fixed, and its second interface, whose atoms are held, is 13.7 Å away across the MoSi2. The learned potential PET-MAD proposed forms at the interface from 41 starts. r²SCAN relaxed 5 of those forms, mostly the likeliest to be lowest. The perfect crystal, in a cell of 81 sites, was searched likewise. A guest beside a vacancy wasn't tried, and a large one may lie lower there. Nor was it tried on the sites of the TiN or inside that, where it may lie lower. Relaxations ran to 0.015 eV/Å, looser than the program's default, on 4 k-points with a Gaussian smearing of 0.25 eV. Each energy is a single point on 22 k-points, at a smearing of 0.15 eV, with a search for lower electronic states, extrapolated to no smearing. In those the program solves a few k-points and interpolates to the rest, which isn't its default, and the search's trials take a coarser mesh. The other cells' meshes are about as dense. The other methods are such single points on r²SCAN's lowest structures, scaled to their own volume of MoSi2: PBEsol (480 eV, lengths × 0.9978) and RPBE (480 eV, lengths × 1.0101). Neighbours are an element's atoms up to 1.25 times as far as its nearest. A segregation energy is a form's energy less that of the guest's lowest form in the perfect crystal, so a negative one means that the interface binds it. The perfect crystal's lowest form was also relaxed in r²SCAN in a cell of 432 sites. That changes its lowest energy by -0.42 eV in r²SCAN, -0.34 eV in PBEsol and -0.31 eV in RPBE, and the segregation energies count from there. Whether the guest would dissolve or precipitate isn't tested.", "known_errors": "In our tests on 6 cases at interfaces, twice the area moved the lowest segregation energy by 0.04 eV on average (8% of the mean size, and at most 0.11 eV), and the change in the work of separation by 0.07 eV on average (8% of the mean size, and at most 0.18 eV). Harder searches on other potentials found a form over 0.05 eV lower, in the bulk or at the interface, in none of 20 random cases, and on the faces in 4 of 20. None of those tests had a compound wire or SiO2. In MoSi2 and WSi2 a defect's energy can converge slowly with the cell's size. So a weak binding's sign may differ at a lower coverage. ", "lab_check": "Too few measurements could be compared to pass or fail our segregation energies at interfaces. Against the only one, a loosely measured enthalpy at Al's interface with Al₂O₃, r²SCAN bound the guest too weakly, by 57% of the measured size.", "clean_interface": {"method": "r²SCAN", "surface_cells_of_wire_and_partner": [6, 12], "angle_between_their_shortest_lattice_vectors_deg": 1.7, "wire_strain_percent": 0, "partner_principal_strains_percent": [2.7, -3.8], "wire_thickness_A": 13.7, "partner_thickness_A": 9.2, "wire_atoms_in_a_full_layer": 18, "wire_atoms_added_at_the_interface": 0, "wires_outer_layers": [{"atoms": 18, "spacing_from_the_partners_first_layer_A": 2.57}], "pairs_across_the_interface": {"Mo-N": {"shortest_A": 2.45, "within_2.7_A": {"pairs_per_nm2": 3.8, "mean_A": 2.54}}, "Mo-Ti": {"shortest_A": 2.78, "within_3.77_A": {"pairs_per_nm2": 16.9, "mean_A": 3.21}}, "Si-N": {"shortest_A": 2.71}, "Si-Ti": {"shortest_A": 2.65, "within_3.25_A": {"pairs_per_nm2": 18.8, "mean_A": 2.9}}}, "work_of_separation_J_m2": 1.18, "work_of_parting_one_layer_within_the_wire_J_m2": 3.23, "found_by": "learned potentials' searches over translations and the number of the wire's formula units, with the lowest forms relaxed in r²SCAN. The orientation and termination were chosen, and the interface was kept sharp."}, "in_the_perfect_crystal": [{"form": "in place of Mo", "r²SCAN": {"site_without_the_guest": {"neighbours": "10 Si at a mean 2.60 Å and 4 Mo at a mean 3.20 Å", "Voronoi_volume_A3": 13.3}, "guest_off_that_site_A": 0.4, "guest_to_neighbours_A": {"Si": [2.43, 2.43, 2.63, 2.64, 2.68, 2.68, 2.68, 2.69, 2.97, 2.97], "Mo": [2.92, 2.92, 3.54, 3.54]}, "guest_Voronoi_volume_A3": 13.9, "largest_move_of_the_host_A": 0.17, "guest_Bader_charge_e": 0.02}}], "at_the_interface": [{"form": "in place of Mo, 1.4 Å from the plane (the roomiest site)", "such_places_per_nm2": 1.88, "r²SCAN": {"site_without_the_guest": {"neighbours": "8 Si at a mean 2.62 Å, 1 N at a mean 2.62 Å, 3 Ti at a mean 3.19 Å and 2 Mo at a mean 3.22 Å", "Voronoi_volume_A3": 14.1}, "guest_off_that_site_A": 0.74, "guest_to_neighbours_A": {"Si": [2.46, 2.52, 2.63, 2.63, 2.68, 2.89], "Mo": [2.75], "Ti": [2.84, 3.19], "N": [3.19, 3.25, 3.74, 3.95]}, "guest_Voronoi_volume_A3": 15.6, "largest_move_of_the_host_A": 0.82, "guest_Bader_charge_e": -0.3, "segregation_energy_eV": -3.36}}, {"form": "in place of Mo, 1.4 Å from the plane", "such_places_per_nm2": 1.88, "r²SCAN": {"site_without_the_guest": {"neighbours": "8 Si at a mean 2.57 Å, 1 Ti at a mean 2.78 Å, 2 Mo at a mean 3.12 Å and 4 N at a mean 3.56 Å", "Voronoi_volume_A3": 13.8}, "guest_off_that_site_A": 0.46, "guest_to_neighbours_A": {"Si": [2.53, 2.53, 2.6, 2.63, 2.71, 2.78, 2.93, 3.02], "Mo": [2.78, 3.31], "Ti": [2.89], "N": [3.36, 3.37, 3.68, 3.71]}, "guest_Voronoi_volume_A3": 15.5, "largest_move_of_the_host_A": 0.58, "guest_Bader_charge_e": -0.36, "segregation_energy_eV": -2.97}}, {"form": "in place of Mo, 1.2 Å from the plane", "such_places_per_nm2": 1.88, "r²SCAN": {"site_without_the_guest": {"neighbours": "1 N at a mean 2.45 Å, 8 Si at a mean 2.62 Å, 3 Ti at a mean 3.10 Å and 2 Mo at a mean 3.22 Å", "Voronoi_volume_A3": 13.6}, "guest_off_that_site_A": 0.44, "guest_to_neighbours_A": {"Si": [2.53, 2.56, 2.6, 2.61, 2.61, 2.71, 2.84, 2.86], "Mo": [2.9, 3.25], "Ti": [2.91, 3.01], "N": [2.99, 3.48]}, "guest_Voronoi_volume_A3": 14.6, "largest_move_of_the_host_A": 0.37, "guest_Bader_charge_e": -0.23, "segregation_energy_eV": -2.88}}, {"form": "in place of Mo, 3.6 Å from the plane (the tightest site)", "such_places_per_nm2": 1.88, "r²SCAN": {"site_without_the_guest": {"neighbours": "10 Si at a mean 2.60 Å and 4 Mo at a mean 3.17 Å", "Voronoi_volume_A3": 13.1}, "guest_off_that_site_A": 0.66, "guest_to_neighbours_A": {"Si": [2.44, 2.47, 2.55, 2.64, 2.67, 2.68, 2.68, 2.99, 3.01], "Mo": [2.72, 2.79]}, "guest_Voronoi_volume_A3": 14.2, "largest_move_of_the_host_A": 0.73, "guest_Bader_charge_e": -0.06, "segregation_energy_eV": -1.06}}], "lowest_form": {"segregation_energy_eV": {"r²SCAN": -3.36, "PBEsol": -3.09, "RPBE": -3.08}, "agreement": "The methods agree on the sign. In r²SCAN, PBEsol and RPBE the interface binds the guest. They span 0.28 eV, or 8% of the largest."}, "cohesion": {"method": "The cell is parted between its two materials by 13 Å of vacuum, with a dipole correction, and relaxed. The change in the work of separation is the guest's energy on the faces less that in its lowest form at the interface (Rice and Wang's measure), so a positive one strengthens it and a negative one embrittles it. This is ideal brittle parting, with no plasticity, and it matters only as far as the guest gathers there. r²SCAN relaxed 2 of the potential's forms on the faces. The two materials stay joined at the cell's second interface.", "lab_check": "This sort missed its lab check, of the sign of a guest's effect on adhesion. With the guest in the lowest form that counted on either face, r²SCAN (in some cases r²SCAN+rVV10) had the right sign in 12 of 13 cases where it lowers a measured adhesion, and in 6 of 11 where it raises one (3 of 11 before we found values on oxides' faces unsound, and stopped counting them). With the guest kept on the wire's face those were 9 of 13 and 9 of 11. Most of the measurements are loose, and a bare face can be far more reactive than a real one.", "with_the_guest_on_the_face_of_the_wire": {"form": "in place of Mo, 0.2 Å beneath the outermost plane of the face of MoSi2", "r²SCAN": {"site_without_the_guest": {"neighbours": "8 Si at a mean 2.58 Å and 2 Mo at a mean 3.15 Å"}, "guest_to_neighbours_A": {"Si": [2.48, 2.48, 2.71, 2.71, 2.79, 2.8, 2.81, 2.81], "Mo": [2.99, 3.0]}, "largest_move_of_the_host_A": 0.22, "guest_Bader_charge_e": -0.22, "change_in_work_function_eV": 0.2, "segregation_energy_eV": -4.44}, "change_in_work_of_separation_eV_per_guest": {"r²SCAN": -1.08, "PBEsol": -1.1, "RPBE": -0.98}, "at_this_coverage": {"r²SCAN": {"J_m2": -0.16, "percent_of_the_clean_work": -13.8}}, "agreement": "The methods agree on the sign. In r²SCAN, PBEsol and RPBE it lowers the work of separation of the interface. They span 0.12 eV, or 11% of the largest."}, "with_the_guest_on_the_face_of_the_other_material": {"form": "1.6 Å beyond the outermost plane of the face of TiN, with one Mo site left empty on the other face", "r²SCAN": {"site_without_the_guest": {"neighbours": "8 Si at a mean 2.58 Å and 2 Mo at a mean 3.15 Å"}, "guest_to_neighbours_A": {"N": [1.8]}, "largest_move_of_the_host_A": 0.14, "guest_Bader_charge_e": 0.09, "change_in_work_function_eV": 0.69, "segregation_energy_eV": -3.28}, "change_in_work_of_separation_eV_per_guest": {"r²SCAN": 0.08, "PBEsol": 0.37, "RPBE": 0.35}, "at_this_coverage": {"r²SCAN": {"J_m2": 0.01, "percent_of_the_clean_work": 1.0}}, "agreement": "The methods agree on the sign. In r²SCAN, PBEsol and RPBE it raises the work of this parting, which isn't the easiest. They span 0.29 eV, or 78% of the largest."}}, "structure": {"about": "The lowest form at the interface, relaxed in r²SCAN, in Å, from the guest outwards. The interface is normal to z.", "cell": [[9.035, 0.0, 0.0], [-2.291, 11.755, 0.0], [0.0, 0.0, 22.87]], "atoms": "Si 0.00 0.00 0.00; Si 0.28 2.44 0.09; Si -0.73 -1.07 -2.16; Si -2.21 1.16 0.82; Si -2.02 -1.68 0.15; Si 1.52 0.21 -2.20; Mo -0.73 1.56 -2.14; Ti -0.69 -0.09 2.75; Si 2.68 1.08 0.12; Si 0.48 -3.13 0.17; Si 2.62 -1.78 0.14; Ti 2.24 -0.18 2.26; N 0.84 1.34 2.77; N 0.63 -1.52 2.80; Mo 1.52 -2.41 -2.13; Si -3.01 0.25 -2.12; N -2.25 1.34 2.67; Si 1.50 2.86 -2.19; N -2.37 -1.55 2.75; Ti -0.57 2.88 2.73; Ti -0.92 -2.99 2.60; Mo -1.94 3.63 0.16; Mo -4.17 -0.40 -0.02; Si -0.74 -3.67 -2.12; Mo -2.97 -2.39 -2.17; Mo 2.60 3.55 -0.09; Ti 1.99 -3.00 2.60; Mo 0.39 -0.45 -4.41; Ti 2.34 2.71 2.66; Si 3.76 -1.07 -2.16; Mo 3.74 1.53 -2.18; Si -2.99 2.85 -2.11; Mo -1.93 -4.29 0.15; Si -0.78 4.16 -2.16; Ti -3.88 -0.08 2.78; Si -4.22 2.27 0.05; N 3.63 -1.57 2.83; N -0.80 -0.07 4.80; Si 0.42 4.85 0.01; Si -1.86 0.87 -4.42; N 3.79 1.37 2.79; Si 0.37 2.16 -4.41; Ti 0.81 1.38 4.84; Si -1.88 -1.75 -4.44; Ti 0.64 -1.54 4.85; N 0.92 4.30 2.72; Mo 2.74 -4.39 0.12; Si 2.66 0.87 -4.43; N 0.44 -4.49 2.79; N 2.22 -0.08 4.85; Si 0.40 -3.05 -4.42; N -2.05 4.25 2.62; Ti -3.67 2.94 2.72; Si 2.64 -1.76 -4.43; Ti -2.23 1.39 4.80; Ti -3.88 -2.96 2.61; Si 0.34 -5.56 0.10; Ti -2.40 -1.56 4.81; N -0.63 2.86 4.78; Si 1.54 -5.00 -2.14; Si 4.86 -2.96 -0.03; N -2.52 -4.44 2.56; Si 3.77 -3.70 -2.18; N -0.97 -3.02 4.78; Mo -1.88 3.48 -4.40; N 2.03 -3.02 4.81; Mo -4.12 -0.44 -4.41; N 2.38 2.88 4.78; Mo 1.49 5.49 -2.21; N -3.82 -0.08 4.81; Si -2.96 -4.96 -2.19; N 3.38 -4.51 2.56; Mo 2.64 3.49 -4.44; Ti 3.62 -1.55 4.83; Ti -0.54 5.77 2.40; Ti 3.78 1.39 4.81; Si -4.20 4.86 0.02; Si -4.14 2.17 -4.42; Mo -1.85 -4.36 -4.42; Ti 0.97 4.35 4.79; Si 0.39 4.79 -4.44; Ti 0.43 -4.49 4.78; Mo -3.02 5.48 -2.15; N -3.65 2.88 4.78; Ti 2.41 5.67 2.62; Mo 2.65 -4.34 -4.42; Ti -2.05 4.36 4.83; Si -0.72 -1.12 -6.70; Si 1.50 0.17 -6.68; Mo -0.74 1.49 -6.67; Ti -0.79 -0.05 6.90; Ti -2.57 -4.48 4.76; Si -5.28 4.15 -2.22; N 0.80 1.42 6.95; N 0.63 -1.52 6.97; Ti -3.39 5.83 2.50; N -5.04 4.36 2.73; Si 0.40 -5.67 -4.44; Mo 1.53 -2.43 -6.69; Si 4.93 -3.04 -4.43; Si -3.00 0.18 -6.68; Ti 2.26 -0.03 6.98; Ti 3.44 -4.48 4.77; Si 1.53 2.80 -6.68; N -2.22 1.43 6.93; Ti -0.63 2.90 6.89; N -2.39 -1.53 6.97; Si 4.94 -5.68 -0.05; N -0.46 5.81 4.77; N 5.04 -3.03 4.79; Ti -1.00 -3.03 6.95; Si -0.73 -3.73 -6.69; Mo -2.98 -2.43 -6.68; Si -4.12 4.80 -4.44; Si 3.80 -1.11 -6.69; Mo 3.78 1.49 -6.66; Si -2.98 2.81 -6.68; Ti 2.03 -3.01 6.98; Ti 2.40 2.88 6.93; Si -0.75 4.10 -6.70; Ti -3.83 -0.04 6.92; N 2.56 5.82 4.78; N 3.63 -1.54 7.00; N 3.80 1.42 6.96; Ti -5.07 4.36 4.80; N 0.96 4.37 6.95; N 0.43 -4.46 6.96; N -3.46 5.81 4.77; Ti -3.68 2.88 6.92; N -2.05 4.37 6.94; Si 1.55 -5.03 -6.69; Si 3.78 -3.74 -6.69; N -2.58 -4.46 6.99; Si 4.92 -5.67 -4.45; Mo 1.51 5.43 -6.69; Si -2.96 -5.02 -6.69; Mo 0.40 -0.52 -8.93; N 3.44 -4.46 6.99; N -0.81 -0.01 8.97; Ti -0.44 5.87 6.95; Mo -3.00 5.42 -6.69; Ti 5.04 -3.02 6.99; Ti 0.58 -1.48 9.02; Si -1.85 0.82 -8.94; Ti 0.77 1.42 9.03; Si 0.39 2.12 -8.95; N 2.24 -0.02 8.99; Si 2.64 0.82 -8.90; Si -1.87 -1.79 -8.99; Ti -2.21 1.46 9.03; Ti 2.55 5.85 6.95; N -0.62 2.89 8.97; Si -5.26 4.10 -6.70; N -0.93 -2.94 8.95; Ti -2.33 -1.42 9.07; Si 0.43 -3.10 -9.00; Si 2.64 -1.81 -8.99; N -5.06 4.38 6.98; N 2.38 2.91 8.95; Ti -3.46 5.85 6.96; N -3.82 -0.03 8.95; Mo -1.86 3.46 -8.93; Mo -4.11 -0.52 -8.90; N 2.00 -2.93 9.18; Mo 2.66 3.46 -8.90; Ti 3.67 -1.55 9.10; Si -4.10 2.12 -8.90; Ti 0.90 4.30 9.07; N -3.67 2.90 8.99; Ti 3.80 1.44 9.30; Mo -1.83 -4.39 -8.97; Si 0.41 4.72 -8.99; Ti -2.01 4.36 9.02; Mo 2.66 -4.42 -8.97; N -3.92 -2.94 9.17; Ti 0.43 -4.44 9.43; Ti -2.43 -4.33 9.23; Si 4.94 -3.08 -8.94; Si 0.41 -5.72 -9.00; N -0.50 5.82 8.95; Ti 3.29 -4.54 9.23; Si -4.09 4.75 -8.99; N 2.48 5.82 9.17; Mo -0.72 1.44 -11.06; Si 1.52 0.14 -11.22; Ti -5.10 4.42 9.10; Si -0.70 -1.13 -11.27; N -3.44 5.80 9.18; Si -2.99 0.17 -11.21; Si 1.56 2.71 -11.21; Mo 1.59 -2.52 -11.30; Mo 3.80 1.44 -10.96; Si 4.93 -5.74 -8.94; Si 3.78 -1.05 -11.16; Si -0.79 -3.69 -11.23; Mo -3.05 -2.48 -11.22; Si -2.95 2.74 -11.22; Si -0.73 4.01 -11.27; Si 3.82 -3.81 -11.09; Si 1.64 -5.18 -11.23; Mo 1.61 5.35 -11.22; Si -2.97 -5.06 -11.09; Mo -3.02 5.40 -11.30; Si -5.21 3.93 -11.16"}, "run_times": ["relaxations with the learned potential PET-MAD, which propose the guest's sites, 3 runs (81 to 204 atoms): 37 to 360 s each on 16 vCPUs (AMD EPYC, Intel Xeon).", "r²SCAN relaxation, 13 runs (81 to 204 atoms): 62 to 1,022 s each on 8 vCPUs (AMD EPYC, Intel Xeon).", "r²SCAN single point, with a search for lower electronic states, in the DFT code, 4 runs (81 atoms): 231 to 407 s each on 8 vCPUs (AMD EPYC).", "PBEsol stresses of the perfect crystal, for its lattice, in the DFT code (3 atoms): 20 s on 16 vCPUs (AMD EPYC).", "PBEsol single point, with a search for lower electronic states, in the DFT code, 4 runs (81 atoms): 78 to 196 s each on 8 vCPUs (AMD EPYC, Intel Xeon).", "RPBE stresses of the perfect crystal, for its lattice, in the DFT code (3 atoms): 19 s on 16 vCPUs (AMD EPYC).", "RPBE single point, with a search for lower electronic states, in the DFT code, 4 runs (81 atoms): 99 to 221 s each on 8 vCPUs (AMD EPYC).", "r²SCAN single point, with a search for lower electronic states, in the DFT code (204 atoms): 1,449 s on 16 vCPUs (AMD EPYC).", "r²SCAN single point, with a search for lower electronic states, in the DFT code, 7 runs (204 atoms): 46 to 100 s each on one H200.", "PBEsol single point, with a search for lower electronic states, in the DFT code, 5 runs (204 atoms): 25 to 38 s each on one H200.", "RPBE single point, with a search for lower electronic states, in the DFT code, 5 runs (204 atoms): 25 to 38 s each on one H200.", "r²SCAN relaxation, 4 runs (204 atoms): 15 to 18 s each on one H200.", "rev-vdW-DF2 stresses of the perfect crystal, for its lattice, in the DFT code (3 atoms): 36 s on 16 vCPUs (Intel Xeon).", "rev-vdW-DF2 single point, with a search for lower electronic states, in the DFT code, 2 runs (81 atoms): 112 to 207 s each on 8 vCPUs (AMD EPYC, Intel Xeon).", "r²SCAN relaxation (432 atoms): 30 s on one H100.", "r²SCAN single point, with a search for lower electronic states, in the DFT code, 2 runs (432 atoms): 45 to 69 s each on one H100.", "PBEsol single point, with a search for lower electronic states, in the DFT code, 2 runs (432 atoms): 21 to 35 s each on one H100.", "RPBE single point, with a search for lower electronic states, in the DFT code, 2 runs (432 atoms): 20 to 32 s each on one H100.", "rev-vdW-DF2 single point, with a search for lower electronic states, in the DFT code, 2 runs (432 atoms): 21 to 34 s each on one H100."]}